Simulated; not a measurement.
{"formula": "C16H12CuN8", "space_group": "C2/c", "property": "relaxed structure and formation energy", "method": {"name": "r²SCAN+rVV10", "program": "dft", "known_error": "On molecular and organic crystals with hydrogen in our tests, none with a Hubbard U, it put 14 formation energies 0.1 eV per atom below their measured enthalpies, and made volumes 5% too small, on average. Its competing phases and elements may have used any of our builds. Put on one zero, their energies agreed within 0.13 meV per atom in nine of ten, but about one magnetic run in fifty ended in another state."}, "notes": ["The hull is built from a list of measured and predicted phases of these elements, in the same method. Most of those were relaxed by a learned potential and then loosely by DFT, which in a few left the potential's cell as it was.", "In our tests the cohesive energies of 22 transition metals missed by 0.4 eV per atom on average, and a compound carries its elements' errors in proportion.", "The formation energy leaves out zero-point energy, which matters with so much hydrogen.", "An organic compound can lie far above the hull and still keep, since its bonds change only over high barriers.", "The groups are judged by their atoms' distances, and leave out bonds to metals.", "A label such as C1 counts that element's sites, in the structure's order.", "The formation energy is relative to fcc Cu, graphite, N₂ molecules and H₂ molecules.", "Our list of phases has no other structure of this formula, so none was compared.", "Without a U, the gap in r²SCAN+rVV10 of a compound with moments on an open d shell can be several times too narrow.", "r²SCAN+rVV10 can choose the wrong magnetic order, or give one to a crystal that really has none."], "caution": "Some of these results are doubtful; see the notes after them.", "values": {"formation_energy_eV_per_atom": 0.098, "energy_above_hull_meV_per_atom": 270, "cohesive_energy_eV_per_atom": 5.14, "band_gap_eV": 1.81, "gap_is_direct": true, "least_direct_gap_eV": 1.81, "density_g_per_cm3": 1.58, "volume_Å3_per_atom": 10.79, "magnetic_order": "ferromagnetic", "kind_of_order_is_decided_in_this_method": false, "net_moment_μB_per_formula_unit": 1.0, "covalent_groups_of_non_metals_per_formula_unit": {"C12H12N2": 1, "C2N3": 2}, "dimensions_of_bonding": 1, "is_polar": false, "nearest_neighbours_Å": {"C–H": 1.08, "C–N": 1.17, "C–C": 1.38, "Cu–N": 1.98}, "neighbours": {"Cu": "6 N (2 at 1.98, 2 at 2.01 and 2 at 2.44 Å) [CuN₆ octahedron, uneven bonds]", "C1": "2 H at 1.09 Å (106° apart) and 2 C at 1.50 and 1.54 Å (C–C–C 113°)", "C2 and C4": "2 N at 1.17 to 1.30 Å (172 to 174° apart)", "C3": "3 C (2 at 1.39 and 1 at 1.50 Å)", "C5 and C6": "1 H at 1.08 Å and 2 C at 1.38 to 1.39 Å (C–C–C 120°)", "C7 and C8": "1 H at 1.08 Å, 1 N at 1.34 Å and 1 C at 1.38 to 1.39 Å (N–C–C 122°)", "N1": "2 C at 1.28 and 1.30 Å (126° apart)", "N2": "1 C at 1.17 Å and 1 Cu at 1.98 Å (C–N–Cu 163°)", "N3": "1 C at 1.17 Å and 1 Cu at 2.44 Å (C–N–Cu 120°)", "N4": "2 C at 1.34 Å (119° apart) and 1 Cu at 2.01 Å", "H1, H2, H3, H4, H5 and H6": "1 C at 1.08 to 1.09 Å"}, "lowest_mixture_of_other_formulas": [{"formula": "C3H6N6", "space_group": "P2_1/c", "share_of_atoms": 0.405, "formation_energy_eV_per_atom": -0.23}, {"formula": "C", "share_of_atoms": 0.351}, {"formula": "NH3", "space_group": "P2_13", "share_of_atoms": 0.216, "formation_energy_eV_per_atom": -0.365, "structure_is_from": "the Materials Project"}, {"formula": "Cu", "share_of_atoms": 0.027}], "energy_above_that_mixture_meV_per_atom": 270}, "structure": {"cell": {"a": 18.073, "b": 8.96, "c": 12.754, "beta": 129.33}, "sites": [["Cu", "4c", 0.25, 0.25, 0], ["C", "8f", 0.047, 0.1305, 0.261], ["C", "8f", 0.0549, 0.1935, 0.9355], ["C", "8f", 0.1054, 0.2694, 0.329], ["C", "8f", 0.1074, 0.1876, 0.6813], ["C", "8f", 0.107, 0.3428, 0.4269], ["C", "8f", 0.1583, 0.3329, 0.2953], ["C", "8f", 0.1553, 0.4761, 0.4805], ["C", "8f", 0.2047, 0.4676, 0.3527], ["N", "8f", 0.0191, 0.1963, 0.5716], ["N", "8f", 0.1283, 0.1902, 0.9575], ["N", "8f", 0.1894, 0.1814, 0.7726], ["N", "8f", 0.2013, 0.4599, 0.9415], ["H", "8f", 0.0331, 0.1163, 0.1647], ["H", "8f", 0.0684, 0.2992, 0.4592], ["H", "8f", 0.0896, 0.0338, 0.3232], ["H", "8f", 0.1631, 0.2799, 0.2234], ["H", "8f", 0.1573, 0.4637, 0.0559], ["H", "8f", 0.2445, 0.4788, 0.826]], "relaxed_in": "r²SCAN+rVV10", "before_relaxation": {"source": "a measured one from the Crystallography Open Database", "space_group": "C2/c", "cell": {"a": 17.771, "b": 9.14, "c": 13.106, "beta": 127.91}, "sites": [["Cu", "4c", 0.25, 0.25, 0], ["C", "8f", 0.0487, 0.1395, 0.2633], ["C", "8f", 0.0534, 0.1889, 0.941], ["C", "8f", 0.1062, 0.2776, 0.3296], ["C", "8f", 0.1091, 0.1793, 0.6853], ["C", "8f", 0.11, 0.3426, 0.4285], ["C", "8f", 0.1558, 0.3464, 0.2927], ["C", "8f", 0.1573, 0.4732, 0.4804], ["C", "8f", 0.2015, 0.4772, 0.3489], ["N", "8f", 0.0252, 0.1807, 0.5721], ["N", "8f", 0.1273, 0.1953, 0.9656], ["N", "8f", 0.1862, 0.1766, 0.7791], ["N", "8f", 0.2008, 0.4565, 0.9396], ["H", "8f", 0.0382, 0.1281, 0.1803], ["H", "8f", 0.0801, 0.297, 0.4603], ["H", "8f", 0.0861, 0.0542, 0.3182], ["H", "8f", 0.1581, 0.3033, 0.2286], ["H", "8f", 0.1593, 0.4843, 0.0481], ["H", "8f", 0.235, 0.4776, 0.8223]]}}, "measured": ["Measured at 153 K: a = 17.771 Å, b = 9.140 Å, c = 13.106 Å and β = 127.91° (J. Chem. Soc., Dalton Trans., 2002; COD 7011704). The relaxed volume is 4.9% smaller. In the measured cell, the relaxed fractional coordinates put every atom but H within 0.18 Å of its measured place, and every H within 0.26 Å. A measured place of H is often rough, above all where it was found with X-rays, which hardly see H and put it too near the atom that it is bonded to."], "notes_on_the_results": {"notes": ["DFT reaches this structure both by itself and after a learned potential has taken the relaxation's first steps. No distortion of lower symmetry was looked for, except any that an order of spins or orbitals brings, so the crystal may be unstable against one.", "The strongest bonds, judged by their lengths, form chains, and the shortest contact between those is N–H at 2.31 Å. Between atoms other than H it is C–N at 3.37 Å.", "The magnetic order is undecided, since the lowest states are too close to rank with confidence. The spins lie 7.0 Å or more apart and hardly couple, so they would be paramagnetic at all but the lowest temperatures.", "The band gap is direct, at the zone-boundary point k = (1, 0, 0). Both edges of the gap belong to the minority spin. Here k is in the reciprocal axes of the conventional cell."]}, "run_times": {"relaxation_and_ground_state": ["The learned potential PET-MAD, first guess at the structure, which DFT may not use (74 atoms): 40 s on 4 vCPUs (AMD EPYC).", "r²SCAN+rVV10 single point, 12 runs: from 8 s (74 atoms, 12 k-points, light settings) to 42 s (148 atoms, 8 k-points, spin-polarised, light settings) on 16 vCPUs (AMD EPYC), summing to 3.7 min.", "r²SCAN+rVV10 relaxation, 4 runs (74 atoms, spin-polarised): from 24 s (48 k-points, 2 steps) to 67 s (16 k-points, 14 steps) on 16 vCPUs (AMD EPYC), summing to 2.8 min.", "r²SCAN+rVV10 single point with band energies, 2 runs (74 atoms, 48 k-points, spin-polarised): 32 s (bands at 6 k-points) and 44 s (bands at 52 k-points) on 16 vCPUs (AMD EPYC).", "Together these used 2.1 vCPU-hours."]}}